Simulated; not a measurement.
{"guest": "As", "face": "NiAl(110)", "about": "As in place of Ni, from the face inwards. That bears on whether it gathers at the face of a growing film of NiAl, or is buried in it. The face was cut from the crystal with a = 2.88 Å, with Al and Ni outermost.", "method": "Plane-wave PAW DFT in VASP 6.6.1, with its usual datasets at 450 eV. rev-vdW-DF2 made the structures, from the proposals of the learned potential PET-MAD. RPBE, BEEF-vdW and r²SCAN+rVV10 are single points on those, with all lengths scaled to each one's own lattice. The face is an ideal one, in a small cell with no other defect, and energies are electronic unless they say otherwise. The slab is Al36Ni36, 10.3 Å thick with its lowest 24 atoms held, in a cell of 0.70 nm² by 23.7 Å. Its k-mesh is 3×3 for structures and 4×4 shifted for energies, which are extrapolated from a Gaussian smearing of 0.2 eV, and have a dipole correction. The slab's runs have no spin, and each state was tested for a magnet from one start in rev-vdW-DF2. Against rev-vdW-DF2's, lengths are +1.3% in RPBE, +0.7% in BEEF-vdW, -0.7% in r²SCAN+rVV10. The guest is counted from AsH3 less 3/2 H2, in the gas, and the atom that it replaces from ferromagnetic solid Ni, which needn't be in equilibrium with this compound.", "search": "One Ni atom was replaced in each of 3 of its planes. At each site, PET-MAD relaxed 32 starts up to 1.5 Å off the site, and DFT the lowest one or two that stayed within 2.4 Å of it and left the other atoms on theirs. Any structure in which whole planes of the film had slid was set aside, even if lower, since these values are for the unfaulted film. The guest may be lower between the atoms, on top of the face, or where a neighbour has filled the site, none of which is sought here, and nor is any barrier.", "known_errors": ["Our check against measurements, mostly quoted ones, had only lone atoms in pure metals, with no halogen and only two on a lattice site. It added the interstitials' zero-point energies. For the deepest H's energy against the enthalpy of solution in the bulk, in 14 cases (H), rev-vdW-DF2 was off by a mean 0.11 eV (24% of their mean size), and by 21% in the changes between them, which met our mark. The first figure is 42% in RPBE, 52% in BEEF-vdW and 23% in r²SCAN+rVV10. For the face's state against the deepest, beside the enthalpy of segregation, in 15 cases (C, S, Si and H), rev-vdW-DF2 was off by a mean 0.29 eV (23% of their mean size), and by 56% in the changes between them, which missed our mark. The first figure is 25% in RPBE, 25% in BEEF-vdW and 30% in r²SCAN+rVV10. Those on a lattice site were off by 0.70 eV (50%) and 0.75 eV (79%), against measurements that we had marked beforehand as weak.", "In random samples, the differences between a case's states and tops moved by a mean 0.01 eV (1% of their mean size) and at most 0.10 eV, in 174 cases, with two more k-points each way in rev-vdW-DF2. Lone atoms' formation energies then moved by a mean 0.01 eV (1% of their mean size) and at most 0.14 eV, in 171 cases. The Bader charges' grid wasn't tested.", "Our DFT code, a second code with its own datasets, differed on the energies between states and tops by a mean 0.02 eV (1% of their mean size) and at most 0.14 eV, in 122 cases, and in r²SCAN+rVV10 by a mean 0.02 eV (1% of their mean size) and at most 0.15 eV, in 122 cases. It didn't repeat the formation energies.", "On lattice sites, a larger slab moved those differences in rev-vdW-DF2 by a mean 0.11 eV (13% of their mean size) and at most 0.53 eV, in 18 cases, and the formation energies by a mean 0.09 eV (5% of their mean size) and at most 0.59 eV, in 20 cases.", "Between the atoms, a larger slab moved those differences in rev-vdW-DF2 by a mean 0.08 eV (4% of their mean size) and at most 0.37 eV, in 9 cases, and the formation energies by a mean 0.05 eV (4% of their mean size) and at most 0.20 eV, in 9 cases.", "With three times the starts, on the same potential, 1 of 119 states and 1 of 15 tops were new or over 0.05 eV lower."], "sites": [{"site_under_the_outermost_atoms_Å": 0.2, "the_guest_lies": "beside or over the vacancy, rather than in it", "formation_energy_eV": {"rev-vdW-DF2": -0.59, "RPBE": -0.13, "BEEF-vdW": -0.4, "r²SCAN+rVV10": -0.49, "range": "0.46 eV, 114% of their mean size", "signs": "agree"}, "energy_over_that_at_4.2_Å_eV": {"rev-vdW-DF2": -2.46, "RPBE": -2.38, "BEEF-vdW": -2.42, "r²SCAN+rVV10": -2.74, "range": "0.36 eV, 14% of their mean size", "signs": "agree"}, "in_rev-vdW-DF2": {"move_off_the_site_Å": 1.54, "height_over_the_clean_face's_outermost_atoms_Å": 1.16, "nearest_neighbours_Å": {"Ni": [2.5], "Al": [2.54, 2.56]}, "bader_charge_e": -1.01, "largest_move_of_a_film_atom_Å": 0.1, "it_and_its_neighbours_Å": "As 0.00 0.00 1.16; Ni -0.71 2.04 -0.11; Al -2.24 -0.01 -0.04; Al 1.76 1.41 -0.04"}}, {"site_under_the_outermost_atoms_Å": 2.1, "the_guest_lies": "in the site", "formation_energy_eV": {"rev-vdW-DF2": 1.19, "RPBE": 1.67, "BEEF-vdW": 1.42, "r²SCAN+rVV10": 1.54, "range": "0.48 eV, 33% of their mean size", "signs": "agree"}, "energy_over_that_at_4.2_Å_eV": {"rev-vdW-DF2": -0.68, "RPBE": -0.58, "BEEF-vdW": -0.6, "r²SCAN+rVV10": -0.71, "range": "0.13 eV, 20% of their mean size", "signs": "agree"}, "in_rev-vdW-DF2": {"move_off_the_site_Å": 0.37, "height_over_the_clean_face's_outermost_atoms_Å": -1.78, "nearest_neighbours_Å": {"Ni": [2.55, 2.55, 2.81, 2.94], "Al": [2.59, 2.61, 2.61, 2.64, 2.68, 2.69, 2.78, 2.8]}, "bader_charge_e": -1.31, "largest_move_of_a_film_atom_Å": 0.44, "it_and_its_neighbours_Å": "As 0.00 0.00 -1.78; Ni 1.87 0.62 -0.16; Ni -1.85 -0.69 -0.16; Al 1.50 2.08 -2.12; Al -1.45 -2.14 -2.12; Al -2.51 0.65 -2.12; Al 2.51 -0.74 -2.12; Al -0.51 1.45 0.42; Al 0.54 -1.52 0.37; Al -0.47 1.31 -4.18; Al 0.49 -1.39 -4.16; Ni -0.94 2.63 -2.12; Ni 0.98 -2.75 -2.12"}}, {"site_under_the_outermost_atoms_Å": 4.2, "the_guest_lies": "in the site", "formation_energy_eV": {"rev-vdW-DF2": 1.87, "RPBE": 2.25, "BEEF-vdW": 2.02, "r²SCAN+rVV10": 2.25, "range": "0.38 eV, 18% of their mean size", "signs": "agree"}, "in_rev-vdW-DF2": {"move_off_the_site_Å": 0.15, "height_over_the_clean_face's_outermost_atoms_Å": -4.0, "nearest_neighbours_Å": {"Al": [2.59, 2.59, 2.62, 2.62, 2.62, 2.62, 2.67, 2.68], "Ni": [2.75, 2.75, 2.88, 2.89, 3.03, 3.03]}, "bader_charge_e": -1.48, "largest_move_of_a_film_atom_Å": 0.26, "it_and_its_neighbours_Å": "As 0.00 0.00 -4.00; Al 1.47 2.13 -4.14; Al -1.47 -2.13 -4.14; Al -0.52 1.46 -1.89; Al 0.52 -1.46 -1.89; Al -2.52 0.72 -4.14; Al 2.52 -0.72 -4.14; Al -0.49 1.39 -6.24; Al 0.50 -1.39 -6.24; Ni 1.89 0.66 -2.12; Ni -1.89 -0.67 -2.12; Ni -0.97 2.71 -4.09; Ni 0.97 -2.72 -4.09; Ni -1.95 -0.69 -6.22; Ni 1.95 0.69 -6.22"}}], "doubts": ["Some of these results are doubtful; see the notes after them."], "notes_on_the_results": {"doubts": ["The state at 2.1 Å isn't the lowest that was found. A structure with one of the film's atoms moved by over 1.5 Å lies 0.34 eV lower, in rev-vdW-DF2 on the structures' mesh, and such structures weren't sought for themselves."]}, "run_times": ["rev-vdW-DF2 single points on a crystal at several volumes in VASP, 2 runs (1 to 2 atoms): 356 to 381 s each on 16 vCPUs (AMD EPYC).", "RPBE single points on a crystal at several volumes in VASP, 2 runs (1 to 2 atoms): 28 to 41 s each on 16 vCPUs (AMD EPYC).", "BEEF-vdW single points on a crystal at several volumes in VASP, 2 runs (1 to 2 atoms): 380 to 385 s each on 16 vCPUs (AMD EPYC).", "r²SCAN+rVV10 single points on a crystal at several volumes in VASP, 2 runs (1 to 2 atoms): 86 to 106 s each on 16 vCPUs (AMD EPYC).", "a search with the learned potential PET-MAD, 4 runs (72 atoms): 53 to 74 s each on 16 vCPUs (AMD EPYC, Intel Xeon).", "rev-vdW-DF2 relaxation of a slab in VASP, with the learned potential PET-MAD choosing the steps, 6 runs (72 atoms): 466 to 924 s each on 16 vCPUs (AMD EPYC, Intel Xeon).", "rev-vdW-DF2 single point on a slab in VASP, with Bader's charges by critic2, 4 runs (72 atoms): 453 to 613 s each on 16 vCPUs (AMD EPYC, Intel Xeon).", "RPBE, BEEF-vdW and r²SCAN+rVV10 single points on a slab in VASP, 4 runs (72 atoms): 2,256 to 3,507 s each on 16 vCPUs (AMD EPYC, Intel Xeon).", "rev-vdW-DF2 test for spin in VASP, 4 runs (72 atoms): 1,073 to 1,553 s each on 16 vCPUs (AMD EPYC, Intel Xeon).", "rev-vdW-DF2 relaxation of a molecule, and its single points in four functionals, in VASP, 2 runs (2 to 4 atoms): 132 to 254 s each on 16 vCPUs (AMD EPYC)."]}